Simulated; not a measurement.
{"formula": "Ba3Cd2As4", "space_group": "C2/m", "property": "relaxed structure and formation energy", "method": {"name": "r²SCAN+rVV10", "program": "dft", "known_error": "On compounds with a large volume per atom in our tests, it missed measured formation enthalpies by 0.06 eV per atom and volumes by 1.7% on average. Its competing phases and elements may have used one too. Put on one zero, their energies agreed within 0.13 meV per atom in nine of ten, but about one magnetic run in fifty ended in another state."}, "notes": ["A learned potential took the relaxation's first steps, and DFT finished it. No distortion of lower symmetry was looked for, except any that an order of spins or orbitals brings, so the crystal may be unstable against one.", "The hull is built from a list of measured and predicted phases of these elements, in the same method. Most of those were relaxed by a learned potential and then loosely by DFT, which in a few left the potential's cell as it was.", "A label such as Ba1 counts that element's sites, in the structure's order.", "The formation energy is relative to bcc Ba, hcp Cd and grey As.", "Our list of phases has no other structure of this formula, so none was compared."], "caution": "Some of these results are doubtful; see the notes after them.", "values": {"formation_energy_eV_per_atom": -1.058, "energy_above_hull_meV_per_atom": 0, "cohesive_energy_eV_per_atom": 3.46, "band_gap_eV": 0.0, "states_at_fermi_level_per_eV_per_atom": 0.08, "unenhanced_sommerfeld_coefficient_mJ_per_K2_per_mol_of_atoms": 0.2, "density_g_per_cm3": 5.87, "volume_Å3_per_atom": 29.45, "magnetic_order": "none", "dimensions_of_bonding": 3, "is_polar": false, "nearest_neighbours_Å": {"As–As": 2.48, "Cd–As": 2.74, "Ba–As": 3.28}, "neighbours": {"Ba1": "6 As (2 at 3.28 and 4 at 3.33 Å) [BaAs₆ octahedron]", "Ba2": "7 As (2 at 3.38, 3 at 3.40 and 2 at 3.54 Å) [1 more As at 4.17 Å]", "Cd": "4 As (2 at 2.74, 1 at 2.78 and 1 at 2.81 Å) [CdAs₄ tetrahedron, angles 101 to 114°]", "As1": "3 Cd (2 at 2.74 and 1 at 2.78 Å) and 4 Ba (1 at 3.28, 2 at 3.38 and 1 at 3.40 Å)", "As2": "1 As at 2.48 Å, 1 Cd at 2.81 Å (As–As–Cd 117°) and 6 Ba (2 at 3.33, 2 at 3.40 and 2 at 3.54 Å)"}, "shortest_distances_of_other_pairs_Å": {"Cd–Cd": 3.5, "Ba–Cd": 3.57, "Ba–Ba": 3.99}, "lowest_mixture_of_other_formulas": [{"formula": "Ba2Cd2As3", "space_group": "C2/m", "share_of_atoms": 0.622, "formation_energy_eV_per_atom": -0.968, "structure_is_from": "the Materials Project"}, {"formula": "Ba2CdAs2", "space_group": "Cmc2_1", "share_of_atoms": 0.222, "formation_energy_eV_per_atom": -1.164, "structure_is_from": "the Materials Project"}, {"formula": "Ba3As4", "space_group": "Fdd2", "share_of_atoms": 0.156, "formation_energy_eV_per_atom": -1.213, "structure_is_by_analogy": true}], "energy_above_that_mixture_meV_per_atom": -8}, "measured": ["Measured at an unlisted temperature: a = 17.089 Å, b = 4.608 Å, c = 7.304 Å and β = 112.31° (Wang et al., Journal of Solid State Chemistry, 2012; COD 1562726). The relaxed volume is 0.4% smaller. In the measured cell, the relaxed fractional coordinates put every atom within 0.02 Å of its measured place.", "Measured: volume 29.56 Å³/atom (296 K, diffraction)."], "structure": {"cell": {"a": 17.075, "b": 4.6, "c": 7.29, "beta": 112.24}, "sites": [["Ba", "2a", 0, 0, 0], ["Ba", "4i", 0.1425, 0, 0.5782], ["Cd", "4i", 0.3313, 0, 0.0292], ["As", "4i", 0.2073, 0, 0.1907], ["As", "4i", 0.4946, 0, 0.3256]], "relaxed_in": "r²SCAN+rVV10", "before_relaxation": {"source": "a measured one from the Crystallography Open Database", "space_group": "C2/m", "cell": {"a": 17.089, "b": 4.608, "c": 7.304, "beta": 112.31}, "sites": [["Ba", "2a", 0, 0, 0], ["Ba", "4i", 0.142, 0, 0.5773], ["Cd", "4i", 0.3305, 0, 0.0287], ["As", "4i", 0.2074, 0, 0.1918], ["As", "4i", 0.4944, 0, 0.3254]]}}, "notes_on_the_results": {"notes": ["The states at the Fermi level are averaged over about 0.1 eV. Its bands overlap so little that this average may be what gives it most of them, so they and the Sommerfeld coefficient are only rough.", "Through its 6 As, Ba1 shares faces with 2 Ba, edges with 4 Ba and 4 Cd, and corners with 12 Ba (Ba–As–Ba 130 to 142°) and 2 Cd. Through its 7 As, Ba2 shares faces with 4 Ba, edges with 5 Ba and 3 Cd, and corners with 6 Ba and 7 Cd. Through its 4 As, Cd shares edges with 5 Ba and 2 Cd, and corners with 8 Ba and 2 Cd (Cd–As–Cd 114°).", "The relaxed crystal is itself among the listed phases, one from the Materials Project, and the Materials Project or the COD lists a sample in its space group.", "No moments survive from a start with parallel spins.", "It has no gap, as the valence and conduction bands overlap, by at least 0.07 eV.", "Its bands, in r²SCAN+rVV10, touch or overlap only slightly, and that functional can close a real gap."]}, "run_times": {"relaxation_and_ground_state": ["r²SCAN+rVV10 single point, 4 runs (9 atoms): from 10 s (48 k-points, light settings) to 18 s (160 k-points) on 4 vCPUs (AMD EPYC), summing to 60 s.", "r²SCAN+rVV10 single point (9 atoms, 192 k-points): 10 s on 16 vCPUs (AMD EPYC).", "r²SCAN+rVV10 relaxation (9 atoms, 64 k-points, 5 steps): 12 s on 16 vCPUs (AMD EPYC).", "r²SCAN+rVV10 single point with band energies (9 atoms, 96 k-points, bands at 156 k-points): 19 s on 16 vCPUs (AMD EPYC).", "r²SCAN+rVV10 single point with band energies, 2 runs (9 atoms, 96 k-points): 18 s (bands at 16 k-points) and 19 s (bands at 25 k-points) on 4 vCPUs (AMD EPYC).", "Together these used 17 vCPU-minutes."]}}